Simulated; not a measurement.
{"formula": "Ca2Ir2Si", "space_group": "C2/c", "property": "vacancy", "of": {"defect": "Si vacancy", "charge": 0}, "method": {"name": "r²SCAN supercell, relaxed in a fixed cell", "program": "dft", "known_error": "In 25 pure metals the vacancy's energy was 0.3 eV from the measured one on average and up to 1.1 eV off; no alloy or metallic compound was checked, and of magnetic compounds only two oxides, whose O vacancies were 0.3 and 0.9 eV too high."}, "notes": ["It is in a supercell of 60 atoms that repeats every 9.7 Å.", "In the compound the chemical potential of Si is at most its element's, and wherever it is lower, the vacancy costs less by as much.", "The values leave out spin–orbit coupling."], "values": {"formation_energy_with_its_atom_put_in_its_element_eV": 4.43, "the_same_with_no_atom_moved_eV": 4.75, "element_as": "Si (space group Fd-3m)", "change_of_net_moment_muB": 0.0}, "structure": {"cell": {"a": 9.675, "b": 5.821, "c": 7.288, "beta": 100.45}, "sites": [["Ca", "8f", 0.1459, 0.1313, 0.1388], ["Ir", "8f", 0.1324, 0.3571, 0.51], ["Si", "4e", 0, 0.5647, 0.25]], "relaxed_in": "r²SCAN", "starting_structure": "a measured one from the Crystallography Open Database"}, "ground_state": {"method": "r²SCAN", "program": "dft", "energy_above_hull_meV_per_atom": 0, "magnetic_order": "none"}, "notes_on_the_results": {"notes": ["Relaxing moves the nearest atoms: 4 Ir by 0.18 Å outwards.", "A learned potential (PET-OMat) gave DFT its first guess, and found no other low minimum by pushing the atoms around this vacancy."]}, "run_times": {"this_property": ["The learned potential PET-OMat, relaxations of a supercell with a vacancy (59 atoms, 1 defect position): 36 s on 16 vCPUs (AMD EPYC).", "r²SCAN relaxation in a fixed cell, 2 runs (18 k-points): 57 s (60 atoms, 5 steps) and 62 s (59 atoms, 6 steps) on 16 vCPUs (AMD EPYC).", "r²SCAN single point, 5 runs: from 20 s (10 atoms, 720 k-points) to 2.3 min (59 atoms, 120 k-points) on 16 vCPUs (AMD EPYC), summing to 5.8 min.", "r²SCAN single point (10 atoms, 108 k-points): 14 s on 4 vCPUs (AMD EPYC).", "Together these used 2.3 vCPU-hours.", "Its runs, timed or not, include those on the perfect crystal, but not any shared ones behind its element's energy."]}}